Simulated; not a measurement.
{"formula": "AsTeS3", "space_group": "P2_1/c", "property": "dielectric response", "method": {"name": "r²SCAN perturbation theory for the field, and r²SCAN+rVV10 finite displacements for the vibrations, at 0 K", "program": "dft", "known_error": "In our tests against measurements, in r²SCAN, electronic permittivities were typically 5% off (81 crystals)."}, "notes": ["The values leave out spin–orbit coupling."], "caution": "Some of these results are doubtful; see the notes after them.", "values": {"static_permittivity": null, "electronic_permittivity": null, "ionic_permittivity": null, "refractive_index": null, "principal_refractive_indices": null, "birefringence": null, "reflectance_below_the_gap": null, "electronic_polarisability_Å3_per_formula_unit": null, "static_permittivity_tensor": null, "electronic_permittivity_tensor": null, "born_charges_e": null, "infrared_active_frequencies_cm-1": null, "permittivity_that_each_adds": null, "other_optical_frequencies_cm-1": null, "highest_polar_longitudinal_frequency_cm-1": null}, "structure": {"cell": {"a": 3.569, "b": 16.459, "c": 9.016, "beta": 91.26}, "sites": [["As", "4e", 0.2515, 0.1237, 0.4737], ["Te", "4e", 0.2913, 0.5839, 0.6313], ["S", "4e", 0.2465, 0.7059, 0.9482], ["S", "4e", 0.2528, 0.029, 0.6586], ["S", "4e", 0.2747, 0.0949, 0.0657]], "relaxed_in": "r²SCAN+rVV10", "starting_structure": "a calculated one from the Alexandria database"}, "ground_state": {"method": "r²SCAN+rVV10", "program": "dft", "energy_above_hull_meV_per_atom": 113, "magnetic_order": "none"}, "notes_on_the_results": {"notes": ["The numbers that follow are only as calculated, and are too unsure to count as results. In r²SCAN+rVV10 the least direct gap is only 0.21 eV, under our limit of 0.3 eV, below which the response to a field may not be converged.", "Electronic permittivity ε∞, with the ions held: 9.16 along b, and from 9.84 to 15.29 in the plane of a and c, with a mean of 11.43. Well below the gap and above the vibrations, the mean gives a refractive index of 3.381, and the birefringence is 0.883. The least direct gap is only 0.21 eV in r²SCAN+rVV10, whose gaps are usually too narrow, so the electronic permittivity and the figures that grow with it may be too large. In our tests r²SCAN's ε∞ was 7% above measurement in GaAs, but 29% in Cu₂O, whose band edge has d states.", "Born charges in e, as means over directions: As +2.27 (principal values +1.43, +1.98 and +3.39), Te +3.45 (principal values +0.17, +3.44 and +6.74), S1 −1.63 (principal values −3.06, −1.02 and −0.81), S2 −2.36 (principal values −3.34, −2.63 and −1.10), S3 −1.73 (principal values −4.34, −1.52 and +0.66).", "The static permittivity is too unsure to count as a result. A polar vibration, at 11i cm⁻¹, is too near zero to tell whether the crystal would distort, since for such a vibration a real frequency under 20 cm⁻¹ can't be told from an imaginary one. From the electrons and the real vibrations alone, the static permittivity would be 11.4 along b, and from 13.6 to 63.2 in the plane of a and c, with a mean of 29.4. That leaves out a polar vibration that came out imaginary or at zero, so a real crystal's value may be far higher for a field along that vibration's dipole.", "Optical vibrations at Γ, without the longitudinal shift, run from 11i to 368 cm⁻¹, and number 57. Other imaginary ones lie at 9i cm⁻¹. The lowest optical vibration's kinetic energy is 36% S, 35% Te and 29% As, and the highest one's 71% S and 28% As. With the field that a long polar wave brings, the polar vibrations reach 367 cm⁻¹ at most, so the highest frequency is still the 368 of one that isn't polar.", "By site, the lowest vibration's kinetic energy is 35% Te, 29% As, 13% S2, 12% S1 and 11% S3.", "The remaining notes are on the crystal's structure and ground state.", "In r²SCAN+rVV10, a gap as narrow as this crystal's is often half the real one, or less."]}, "run_times": {"this_property": ["r²SCAN+rVV10 finite-difference Γ-point phonons with their ground state, 2 runs (20 atoms): 6.7 min (72 k-points) and 33 min (312 k-points) on 16 vCPUs (AMD EPYC).", "r²SCAN DFPT permittivity and Born charges with their ground state (20 atoms, 72 k-points, further k-points of its own for the field's response): 3.3 min on 16 vCPUs (AMD EPYC).", "Together these used 12 vCPU-hours."]}}